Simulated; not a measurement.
{"formula": "HfAl2", "space_group": "P6_3/mmc", "property": "relaxed structure and ground state", "method": {"name": "vdW-DF3-opt2", "program": "VASP 6.6.1", "in_general": "The crystal is relaxed with density functional theory in VASP, a plane-wave PAW code, using vdW-DF3-opt2, a nonlocal van der Waals functional, with spin. DFT starts from a learned potential's guess (PET-MAD or PET-OMat) where that lies near the starting structure, and from the starting structure too where the guess goes far. A few collinear magnetic orders are tried wherever a moment survives, and the relaxation keeps the starting symmetry unless such an order lowers it. All this is at 0 K, for perfectly ordered crystals, without zero-point energy, spin–orbit coupling or a Hubbard U. VASP gives the energies, forces and stresses, and our own optimiser moves the atoms and the cell, with the stress corrected for the finite cutoff."}, "structure": {"cell": {"a": 5.224, "c": 8.657}, "sites": [["Hf", "4f", "1/3", "2/3", 0.0643], ["Al", "2a", 0, 0, 0], ["Al", "6h", 0.8291, 0.6582, 0.25]], "relaxed_in": "vdW-DF3-opt2", "starting_structure": "a calculated one from the Materials Project", "before_relaxation": {"space_group": "P6_3/mmc", "cell": {"a": 5.221, "c": 8.656}, "sites": [["Hf", "4f", "1/3", "2/3", 0.0648], ["Al", "2a", 0, 0, 0], ["Al", "6h", 0.8293, 0.6586, 0.25]]}}, "values": {"volume_Å3_per_atom": 17.05, "density_g_per_cm3": 7.55, "formation_energy_eV_per_atom": -0.441, "band_gap_eV": 0.0, "magnetic_order": "none"}, "notes_on_the_results": {"notes": ["Relaxed HfAl₂: space group P6_3/mmc, 12 atoms in the primitive cell, 17.05 Å³ per atom, 7.55 g/cm³", "Neighbours: Hf has 12 Al (9 at 3.07 and 3 at 3.09 Å) and 4 Hf at 3.22 Å. Al1 has 6 Al at 2.66 Å and 6 Hf at 3.07 Å [icosahedron]. Al2 has 6 Al (2 at 2.55, 2 at 2.66 and 2 at 2.68 Å) and 6 Hf (4 at 3.07 and 2 at 3.09 Å) [icosahedron].", "Formation energy: −0.441 eV per atom, from hcp Hf (space group P6_3/mmc) and fcc Al (space group Fm-3m).", "Magnetism: no moments. No lower state came from starting with parallel spins.", "Band gap (vdW-DF3-opt2): none, so it is a metal. The density of states at the Fermi level, averaged over about 0.1 eV, is 0.33 per eV per atom."]}, "run_times": {"this_calculation": ["VASP, vdW-DF3-opt2 single point, 4 runs (12 atoms): from 43 s (144 k-points, light settings) to 82 s (144 k-points, spin-polarised, light settings) on 16 vCPUs (AMD EPYC), summing to 4.1 min.", "The learned potential PET-OMat, finite-difference Hessian to precondition DFT's relaxation, 2 runs (12 atoms): 10 to 12 s each on 4 vCPUs.", "VASP, vdW-DF3-opt2 relaxation, 2 runs (12 atoms): 2.8 min (144 k-points, 4 steps) and 2.9 min (320 k-points, 3 steps) on 16 vCPUs (AMD EPYC).", "VASP, vdW-DF3-opt2 single point with band energies (12 atoms, 320 k-points, bands at 280 k-points): 5.0 min on 16 vCPUs (Intel Xeon).", "Together these used 4.0 vCPU-hours."]}}